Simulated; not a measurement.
{"formula": "ZnSeO3", "space_group": "C2/m", "property": "one free layer's structure and bands, and the energy to peel it off the crystal", "method": {"name": "r²SCAN+rVV10, with HSE06 for the gap that is marked so", "program": "dft", "known_error": "In our tests its exfoliation energies lay within the wide scatter of measurements for three crystals and 35% under the one measurement for a fourth, the gaps of 11 monolayers were on average a fifth narrower than tunnelling spectra give on a substrate (which itself narrows them), and the ionisation energies of three dichalcogenides were within 0.15 eV of the usual values on a substrate, so that with the narrow gaps their affinities came out 0.4 to 0.6 eV too large, while wide-gap BN's ionisation energy was 1.5 eV too small. Those tests were all without HSE06."}, "notes": ["The layer's values leave out spin–orbit coupling.", "The shortest contact between the crystal's layers is Se–Se.", "The layer was relaxed with about 14 Å of vacuum between its images, keeping its symmetry, and wasn't tested for distortions or unstable vibrations. Its cell is converged to about 0.3% by its stress, with any steps made between relaxations in fixed cells.", "The space group and the ground state are the bulk crystal's, as are the sizes of the errors in the later notes, though their warnings about the method hold for the layer too.", "The remaining notes are on the crystal's structure and ground state.", "The gap in r²SCAN+rVV10 is typically 20 to 30% too narrow, by our tests."], "caution": "Some of these results are doubtful; see the notes after them.", "values": {"exfoliation_energy_meV_per_Å2": 14.3, "exfoliation_energy_meV_per_atom": 31, "exfoliation_energy_from_a_better_stacking_meV_per_Å2": 17.6, "layer_band_gap_eV": 4.37, "layer_gap_is_direct": false, "layer_least_direct_gap_eV": 4.51, "layer_valence_top_at": "K", "layer_conduction_bottom_at": "M", "layer_band_gap_hse06_eV": 5.51, "layer_ionisation_energy_eV": 5.8, "layer_electron_affinity_eV": 1.43, "layer_magnetic_order": "none", "layer_thickness_between_outermost_nuclei_Å": 3.8, "layer_strain_when_freed_percent": {"least": -0.6, "greatest": 0.3}, "layer_spacing_in_the_crystal_Å": 6.34, "shortest_contact_between_layers_Å": 3.4}, "structure": {"free_layer": {"layer_group_in_its_standard_setting": "p-31m", "cell": {"a": 4.962, "b": 4.962, "gamma": 120.0}, "columns": ["element", "x", "y", "height_Å"], "atoms": [["Zn", 0.3333, 0.6667, 0.0], ["Zn", 0.6667, 0.3333, 0.0], ["Se", 0.0, 0.0, -1.902], ["Se", 0.0, 0.0, 1.902], ["O", 0.0, 0.3146, -1.196], ["O", 0.3146, 0.0, -1.196], ["O", 0.6854, 0.6854, -1.196], ["O", 0.0, 0.6854, 1.196], ["O", 0.3146, 0.3146, 1.196], ["O", 0.6854, 0.0, 1.196]], "relaxed_in": "r²SCAN+rVV10"}, "bulk_crystal": {"cell": {"a": 4.991, "b": 8.565, "c": 6.724, "beta": 109.39}, "sites": [["Zn", "4g", 0, 0.1675, 0], ["Se", "4i", 0.3646, 0, 0.7006], ["O", "4i", 0.1041, 0, 0.8149], ["O", "8j", 0.0725, 0.3422, 0.8106]], "relaxed_in": "r²SCAN+rVV10", "starting_structure": "a calculated one from the Alexandria database"}}, "ground_state": {"method": "r²SCAN+rVV10", "program": "dft", "energy_above_hull_meV_per_atom": 52, "magnetic_order": "none"}, "notes_on_the_results": {"notes": ["By an estimate from runs of rigid layers, the crystal would gain 3.3 meV/Å² by sliding its layers to another stacking.", "Where the edges lie is less sure than the gap, since other valleys may come close.", "In HSE06, by the DFT code, at the same positions and without spin–orbit coupling, the layer's gap is 5.51 eV, indirect by 0.14 eV. The crystal's gap in HSE06 is 4.48 eV.", "The remaining notes are on the crystal's structure and ground state.", "The crystal lies 52 meV per atom above another structure of this formula, a measured one (COD 9017370) in space group Pbca."]}, "run_times": {"this_property": ["r²SCAN+rVV10 single point, 29 runs (10 atoms): from 5 s (25 k-points, cell with vacuum) to 19 s (5×5×5 k-mesh) on 4 vCPUs, summing to 5.2 min.", "r²SCAN+rVV10 relaxation in a fixed cell, 4 runs (10 atoms, 25 k-points, cell with vacuum): from 5 s to 7 s (both of those: 5 steps) on 16 vCPUs, summing to 22 s.", "r²SCAN+rVV10 single point with band energies, 2 runs (10 atoms, 25 k-points, cell with vacuum): 6 s (bands at 15 k-points) and 8 s (bands at 30 k-points) on 4 vCPUs (AMD EPYC).", "r²SCAN+rVV10 single point with band energies (10 atoms, 25 k-points, bands at 43 k-points, cell with vacuum): 5 s on 16 vCPUs (AMD EPYC).", "HSE06 single point with band energies, 2 runs (10 atoms): 8 s (45 k-points, bands at 3 k-points) and 13 s (32 k-points, bands at 2 k-points, cell with vacuum) on 16 vCPUs (AMD EPYC).", "Together these used 35 vCPU-minutes."]}}